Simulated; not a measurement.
{"formula": "CaFeGe2O6", "space_group": "C2/c", "property": "magnetic ordering temperature, exchange couplings and magnons", "method": {"name": "r²SCAN+U (U = 2.5 eV on Fe) fit to collinear orders' energies, with a classical Monte Carlo", "program": "The DFT code and UppASD 6.0.2", "known_error": "On oxides and fluorides with a U it was mostly too low, and came within a quarter of the measured ordering temperature for 7 of 9 in our first test but only 1 of 11 in a second, where it gave 0.1 to 2 times the measured one, and it was far too high for a ferromagnetic iodide."}, "notes": ["The couplings are from the energies of collinear orders, with the relaxed crystal held. 14 runs were made, in cells of up to 40 atoms. The k-meshes have 20 to 40 points.", "The magnons are from linear spin-wave theory without anisotropy.", "The Curie–Weiss temperature is much rougher than an ordering temperature, and can have the wrong sign where couplings compete.", "A coupling's neighbours are the number of such pairs that an atom of its first site has, on average.", "With the same couplings, quantum spins S would have mean-field and Curie–Weiss temperatures (S + 1)/S times as large as these classical ones.", "With a U the couplings and magnons may still be too strong. Classical spins order too low, which can hide that in the temperature.", "The remaining notes are on the crystal's structure and ground state.", "In our tests on oxides, the gap in r²SCAN with a U missed measured ones by 0.5 eV on average, and was about as often too wide as too narrow.", "r²SCAN+U can choose the wrong magnetic order, or give one to a crystal that really has none."], "values": {"neel_temperature_K": 21, "mean_field_temperature_K": 37, "curie_weiss_temperature_K": 17, "model_keeps_the_order": true, "magnon_bandwidth_meV": 8.2, "fastest_magnon_speed_km_per_s": 1.0, "slowest_magnon_speed_km_per_s": 0.8, "mean_spins_with_what_they_induce_μB": {"Fe": 4.0}, "chief_couplings": [{"pair": "Fe–Fe", "distance_Å": 3.15, "neighbours": 2, "spins": "parallel", "J_meV": 3.45}, {"pair": "Fe–Fe", "distance_Å": 5.43, "neighbours": 2, "spins": "parallel", "J_meV": 0.03}, {"pair": "Fe–Fe", "distance_Å": 5.94, "neighbours": 2, "spins": "opposed", "J_meV": -0.92}, {"pair": "Fe–Fe", "distance_Å": 6.82, "neighbours": 4, "spins": "opposed", "J_meV": -0.14}, {"pair": "Fe–Fe", "distance_Å": 6.97, "neighbours": 2, "spins": "opposed", "J_meV": -0.08}]}, "structure": {"cell": {"a": 10.188, "b": 9.056, "c": 5.434, "beta": 103.83}, "sites": [["Ca", "4e", 0, 0.1948, 0.25], ["Fe", "4e", 0, 0.588, 0.25], ["Ge", "8f", 0.2139, 0.0985, 0.7714], ["O", "8f", 0.1116, 0.4053, 0.142], ["O", "8f", 0.1323, 0.258, 0.652], ["O", "8f", 0.1427, 0.0332, 0.0234]], "relaxed_in": "r²SCAN+U (U = 2.5 eV on Fe)", "starting_structure": "a calculated one from the Materials Project"}, "ground_state": {"method": "r²SCAN+U", "program": "dft", "energy_above_hull_meV_per_atom": 6, "magnetic_order": "antiferromagnetic"}, "notes_on_the_results": {"notes": ["They are fitted to E = −Σ J e·e over pairs of unit vectors, so a positive J favours parallel spins. There are 5 couplings, out to 7.0 Å, which take in those of longer bonds. The fit misses the energies by 0.01 meV per spin, where those energies span 8.9 meV per spin.", "All of one atom's couplings add up to: Fe +9.53 meV. In such a sum each counts as positive where it favours this order. In the model, parallel spins lie 2.6 meV per spin above this order, with the structure held.", "In the model this order is stable against every small turn, so no spiral, canting or other order lies lower."]}, "run_times": {"this_property": ["r²SCAN+U single point, 12 runs (40 atoms, spin-polarised): from 28 s to 66 s (both of those: 24 k-points) on 16 vCPUs, summing to 7.7 min.", "r²SCAN+U single point, 2 runs (20 atoms, 40 k-points, spin-polarised): 29 to 46 s each on 4 vCPUs (AMD EPYC).", "UppASD, classical Heisenberg Monte Carlo temperature scan with the model's ground state and spin waves (4 spins and 24 couplings per cell, supercells of some thousands of spins): 14 s on 16 vCPUs (Intel Xeon).", "Together these used 2.2 vCPU-hours."]}}